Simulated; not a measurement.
{"material": "amorphous Hf₀.₉Nb₀.₁O₂.₀₅ on GaN", "family": "amorphous insulators on GaN and silicon carbide", "design": {"channel": "GaN", "host": "Hf", "guest": "Nb", "share": 0.1, "nitrogen": 0}, "what": "one periodic stack of amorphous Hf₀.₉Nb₀.₁O₂.₀₅ and GaN(0001), with two interfaces", "formula": "Ga120Hf32Nb4H18N120O83", "method": "Quenched from the melt with the learned potential PET-MAD, and partly relaxed in r²SCAN with the channel's inner planes held. The barriers use this stack's line-up, HSE06 edges for the channel, and dielectric-dependent PBE0 edges for the vibrating glass. The channel is two mirrored halves, whose backs are capped with hydrogen and face each other across a gap.", "check_against_measurements": {"summary": "Barriers for holes were compared with 18 photoemission values from three groups, mostly of simple oxides on GaN. A change of insulator within one group's values was 0.63 eV off, against 1.03 eV for predicting no change, but among the metal oxides alone it was hardly better than predicting no change. Barriers for electrons failed the same check (1.6 eV off, no better than no change), and oxynitrides, the interface's own dipole and the other properties are unchecked.", "properties": {"barrier for holes": {"bar": "missed, with an error in a change of 0.63 eV, where 0.5 was allowed and predicting no change gives 1.03", "least_change_taken_as_resolved": "0.65 eV"}}, "failed": {"barrier for electrons": "an error in a change of 1.63 eV, against a bar of 0.50 and 1.60 for predicting no change"}}, "known_limit": "Against 12 measured cases on GaN and SiC, ten of this method's conduction edges were within about 0.8 eV, as often high as low. MgO's was about 3 eV too low, and that of an oxide of Al and Ti 1.5 eV too high. So a change in the barrier for electrons between insulators was no better than predicting none.", "caveats": ["By our own rule, a cell is partly crystallised if its cations' strongest Bragg peak is over half a perfect crystal's. Glassy ones have 0.15 to 0.4 of it, and some lie between.", "The hybrid's gaps of these glasses can miss those of real films by about 2 eV either way. Silica's is 9.9 eV against a measured 8.9 (Afanas'ev and Stesmans, 2000), and MgO's barriers on GaN are 2.3 eV for holes and 0.1 for electrons, against a measured 1.2 and 2.8 (Supardan and colleagues, 2019)."], "against_photoemission": "This very pair wasn't compared. In the check's HfO₂ on GaN, the barrier for holes is 0.31 eV above the median of 2 series of measurements (whose values span 1.3 eV). This design may miss by another amount.", "quench_ps": 13.8, "partly_crystallised": false, "strongest_bragg_peak_of_the_cations": 0.428, "barriers_ev": {"electrons": 1.736, "holes": 0.992}, "r2scan_gap_at_one_k_point_ev": 2.421, "largest_force_left_ev_angstrom": 0.116, "structure_from_learned_potential": {"lattice_angstrom": [[9.567, 5.524, 0.0], [-9.567, 5.524, 0.0], [0.0, 0.0, 47.01]], "sites_fractional": [["Ga", 0.9951, 0.5027, 0.5964], ["Ga", 0.1688, 0.8383, 0.5973], ["Ga", 0.9994, 0.0049, 0.5962], ["Ga", 0.1629, 0.3403, 0.5969], ["Ga", 0.33, 0.6709, 0.5982], ["Ga", 0.3291, 0.1716, 0.5938], ["Ga", 0.4969, 0.5042, 0.5953], ["Ga", 0.6647, 0.8393, 0.5978], ["Ga", 0.4983, 0.009, 0.5985], ["Ga", 0.6641, 0.3377, 0.5955], ["Ga", 0.8312, 0.6754, 0.5943], ["Ga", 0.83, 0.1716, 0.599], ["N", 0.1636, 0.6685, 0.5836], ["N", 0.3332, 0.0049, 0.5829], ["N", 0.1613, 0.1729, 0.5827], ["N", 0.3289, 0.5051, 0.5828], ["N", 0.4973, 0.8389, 0.5849], ["N", 0.498, 0.3381, 0.582], ["N", 0.6632, 0.6739, 0.5827], ["N", 0.8317, 0.0054, 0.5841], ["N", 0.6664, 0.1714, 0.5834], ["N", 0.8306, 0.5066, 0.5826], ["N", 0.0028, 0.8397, 0.5831], ["N", 0.9944, 0.335, 0.5835], ["Ga", 0.1666, 0.6666, 0.542], ["Ga", 0.3339, 0.0001, 0.5416], ["Ga", 0.1655, 0.1677, 0.5413], ["Ga", 0.3322, 0.5007, 0.5416], ["Ga", 0.4995, 0.8339, 0.5426], ["Ga", 0.5002, 0.3342, 0.541], ["Ga", 0.6658, 0.6678, 0.5413], ["Ga", 0.8329, 0.001, 0.5422], ["Ga", 0.6669, 0.1668, 0.5419], ["Ga", 0.8332, 0.5005, 0.5413], ["Ga", 0.0014, 0.8345, 0.5415], ["Ga", 0.9989, 0.3329, 0.5419], ["N", 0.0, 0.5, 0.528], ["N", 0.1667, 0.8333, 0.528], ["N", 0.0, 0.0, 0.528], ["N", 0.1667, 0.3333, 0.528], ["N", 0.3333, 0.6667, 0.528], ["N", 0.3333, 0.1667, 0.528], ["N", 0.5, 0.5, 0.528], ["N", 0.6667, 0.8333, 0.528], ["N", 0.5, 0.0, 0.528], ["N", 0.6667, 0.3333, 0.528], ["N", 0.8333, 0.6667, 0.528], ["N", 0.8333, 0.1667, 0.528], ["Ga", 0.0, 0.5, 0.4864], ["Ga", 0.1667, 0.8333, 0.4864], ["Ga", 0.0, 0.0, 0.4864], ["Ga", 0.1667, 0.3333, 0.4864], ["Ga", 0.3333, 0.6667, 0.4864], ["Ga", 0.3333, 0.1667, 0.4864], ["Ga", 0.5, 0.5, 0.4864], ["Ga", 0.6667, 0.8333, 0.4864], ["Ga", 0.5, 0.0, 0.4864], ["Ga", 0.6667, 0.3333, 0.4864], ["Ga", 0.8333, 0.6667, 0.4864], ["Ga", 0.8333, 0.1667, 0.4864], ["N", 0.1667, 0.6667, 0.4727], ["N", 0.3333, 1.0, 0.4727], ["N", 0.1667, 0.1667, 0.4727], ["N", 0.3333, 0.5, 0.4727], ["N", 0.5, 0.8333, 0.4727], ["N", 0.5, 0.3333, 0.4727], ["N", 0.6667, 0.6667, 0.4727], ["N", 0.8333, 1.0, 0.4727], ["N", 0.6667, 0.1667, 0.4727], ["N", 0.8333, 0.5, 0.4727], ["N", 0.0, 0.8333, 0.4727], ["N", 1.0, 0.3333, 0.4727], ["Ga", 0.1667, 0.6667, 0.4311], ["Ga", 0.3333, 1.0, 0.4311], ["Ga", 0.1667, 0.1667, 0.4311], ["Ga", 0.3333, 0.5, 0.4311], ["Ga", 0.5, 0.8333, 0.4311], ["Ga", 0.5, 0.3333, 0.4311], ["Ga", 0.6667, 0.6667, 0.4311], ["Ga", 0.8333, 1.0, 0.4311], ["Ga", 0.6667, 0.1667, 0.4311], ["Ga", 0.8333, 0.5, 0.4311], ["Ga", 0.0, 0.8333, 0.4311], ["Ga", 1.0, 0.3333, 0.4311], ["N", 0.0, 0.5, 0.4175], ["N", 0.1667, 0.8333, 0.4175], ["N", 0.0, 0.0, 0.4175], ["N", 0.1667, 0.3333, 0.4175], ["N", 0.3333, 0.6667, 0.4175], ["N", 0.3333, 0.1667, 0.4175], ["N", 0.5, 0.5, 0.4175], ["N", 0.6667, 0.8333, 0.4175], ["N", 0.5, 0.0, 0.4175], ["N", 0.6667, 0.3333, 0.4175], ["N", 0.8333, 0.6667, 0.4175], ["N", 0.8333, 0.1667, 0.4175], ["Ga", 0.0, 0.5, 0.3759], ["Ga", 0.1667, 0.8333, 0.3759], ["Ga", 0.0, 0.0, 0.3759], ["Ga", 0.1667, 0.3333, 0.3759], ["Ga", 0.3333, 0.6667, 0.3759], ["Ga", 0.3333, 0.1667, 0.3759], ["Ga", 0.5, 0.5, 0.3759], ["Ga", 0.6667, 0.8333, 0.3759], ["Ga", 0.5, 0.0, 0.3759], ["Ga", 0.6667, 0.3333, 0.3759], ["Ga", 0.8333, 0.6667, 0.3759], ["Ga", 0.8333, 0.1667, 0.3759], ["N", 0.1667, 0.6667, 0.3622], ["N", 0.3333, 1.0, 0.3622], ["N", 0.1667, 0.1667, 0.3622], ["N", 0.3333, 0.5, 0.3622], ["N", 0.5, 0.8333, 0.3622], ["N", 0.5, 0.3333, 0.3622], ["N", 0.6667, 0.6667, 0.3622], ["N", 0.8333, 1.0, 0.3622], ["N", 0.6667, 0.1667, 0.3622], ["N", 0.8333, 0.5, 0.3622], ["N", 0.0, 0.8333, 0.3622], ["N", 1.0, 0.3333, 0.3622], ["H", 0.3333, 1.0, 0.3405], ["H", 0.1667, 0.1667, 0.3405], ["H", 0.3333, 0.5, 0.3405], ["H", 0.5, 0.8333, 0.3405], ["H", 0.6667, 0.6667, 0.3405], ["H", 0.6667, 0.1667, 0.3405], ["H", 0.8333, 0.5, 0.3405], ["H", 0.0, 0.8333, 0.3405], ["H", 1.0, 0.3333, 0.3405], ["Ga", 0.9984, 0.5002, 0.0004], ["Ga", 0.1671, 0.838, 0.9983], ["Ga", 0.9999, 0.0008, 0.0064], ["Ga", 0.1656, 0.3388, 0.9988], ["Ga", 0.3341, 0.6686, 0.0019], ["Ga", 0.3362, 0.1684, 0.9975], ["Ga", 0.4968, 0.4992, 0.9991], ["Ga", 0.6686, 0.8338, 0.0019], ["Ga", 0.4962, 0.001, 0.0004], ["Ga", 0.6654, 0.3383, 0.9996], ["Ga", 0.8324, 0.6685, 0.0006], ["Ga", 0.8358, 0.1691, 0.9993], ["N", 0.1654, 0.6699, 0.0128], ["N", 0.3321, 0.0036, 0.0139], ["N", 0.1685, 0.1706, 0.0115], ["N", 0.3318, 0.4998, 0.0142], ["N", 0.5012, 0.8371, 0.0146], ["N", 0.4974, 0.3336, 0.0135], ["N", 0.6637, 0.6642, 0.0138], ["N", 0.8351, 0.0036, 0.0147], ["N", 0.6673, 0.1692, 0.0118], ["N", 0.8327, 0.5011, 0.0143], ["N", 0.0006, 0.835, 0.0143], ["N", 0.0002, 0.3347, 0.0141], ["Ga", 0.1662, 0.6673, 0.0548], ["Ga", 0.3331, 0.0007, 0.0549], ["Ga", 0.1694, 0.1693, 0.055], ["Ga", 0.3336, 0.4998, 0.0552], ["Ga", 0.4999, 0.8341, 0.0556], ["Ga", 0.4998, 0.3334, 0.0548], ["Ga", 0.6659, 0.6654, 0.0552], ["Ga", 0.8325, 0.0008, 0.0562], ["Ga", 0.6669, 0.1674, 0.0544], ["Ga", 0.8331, 0.4996, 0.0553], ["Ga", 0.0004, 0.832, 0.0559], ["Ga", 0.0003, 0.3337, 0.0552], ["N", 0.0, 0.5, 0.0689], ["N", 0.1667, 0.8333, 0.0689], ["N", 0.0, 0.0, 0.0689], ["N", 0.1667, 0.3333, 0.0689], ["N", 0.3333, 0.6667, 0.0689], ["N", 0.3333, 0.1667, 0.0689], ["N", 0.5, 0.5, 0.0689], ["N", 0.6667, 0.8333, 0.0689], ["N", 0.5, 0.0, 0.0689], ["N", 0.6667, 0.3333, 0.0689], ["N", 0.8333, 0.6667, 0.0689], ["N", 0.8333, 0.1667, 0.0689], ["Ga", 0.0, 0.5, 0.1105], ["Ga", 0.1667, 0.8333, 0.1105], ["Ga", 0.0, 0.0, 0.1105], ["Ga", 0.1667, 0.3333, 0.1105], ["Ga", 0.3333, 0.6667, 0.1105], ["Ga", 0.3333, 0.1667, 0.1105], ["Ga", 0.5, 0.5, 0.1105], ["Ga", 0.6667, 0.8333, 0.1105], ["Ga", 0.5, 0.0, 0.1105], ["Ga", 0.6667, 0.3333, 0.1105], ["Ga", 0.8333, 0.6667, 0.1105], ["Ga", 0.8333, 0.1667, 0.1105], ["N", 0.1667, 0.6667, 0.1241], ["N", 0.3333, 1.0, 0.1241], ["N", 0.1667, 0.1667, 0.1241], ["N", 0.3333, 0.5, 0.1241], ["N", 0.5, 0.8333, 0.1241], ["N", 0.5, 0.3333, 0.1241], ["N", 0.6667, 0.6667, 0.1241], ["N", 0.8333, 1.0, 0.1241], ["N", 0.6667, 0.1667, 0.1241], ["N", 0.8333, 0.5, 0.1241], ["N", 0.0, 0.8333, 0.1241], ["N", 1.0, 0.3333, 0.1241], ["Ga", 0.1667, 0.6667, 0.1657], ["Ga", 0.3333, 1.0, 0.1657], ["Ga", 0.1667, 0.1667, 0.1657], ["Ga", 0.3333, 0.5, 0.1657], ["Ga", 0.5, 0.8333, 0.1657], ["Ga", 0.5, 0.3333, 0.1657], ["Ga", 0.6667, 0.6667, 0.1657], ["Ga", 0.8333, 1.0, 0.1657], ["Ga", 0.6667, 0.1667, 0.1657], ["Ga", 0.8333, 0.5, 0.1657], ["Ga", 0.0, 0.8333, 0.1657], ["Ga", 1.0, 0.3333, 0.1657], ["N", 0.0, 0.5, 0.1794], ["N", 0.1667, 0.8333, 0.1794], ["N", 0.0, 0.0, 0.1794], ["N", 0.1667, 0.3333, 0.1794], ["N", 0.3333, 0.6667, 0.1794], ["N", 0.3333, 0.1667, 0.1794], ["N", 0.5, 0.5, 0.1794], ["N", 0.6667, 0.8333, 0.1794], ["N", 0.5, 0.0, 0.1794], ["N", 0.6667, 0.3333, 0.1794], ["N", 0.8333, 0.6667, 0.1794], ["N", 0.8333, 0.1667, 0.1794], ["Ga", 0.0, 0.5, 0.221], ["Ga", 0.1667, 0.8333, 0.221], ["Ga", 0.0, 0.0, 0.221], ["Ga", 0.1667, 0.3333, 0.221], ["Ga", 0.3333, 0.6667, 0.221], ["Ga", 0.3333, 0.1667, 0.221], ["Ga", 0.5, 0.5, 0.221], ["Ga", 0.6667, 0.8333, 0.221], ["Ga", 0.5, 0.0, 0.221], ["Ga", 0.6667, 0.3333, 0.221], ["Ga", 0.8333, 0.6667, 0.221], ["Ga", 0.8333, 0.1667, 0.221], ["N", 0.1667, 0.6667, 0.2346], ["N", 0.3333, 1.0, 0.2346], ["N", 0.1667, 0.1667, 0.2346], ["N", 0.3333, 0.5, 0.2346], ["N", 0.5, 0.8333, 0.2346], ["N", 0.5, 0.3333, 0.2346], ["N", 0.6667, 0.6667, 0.2346], ["N", 0.8333, 1.0, 0.2346], ["N", 0.6667, 0.1667, 0.2346], ["N", 0.8333, 0.5, 0.2346], ["N", 0.0, 0.8333, 0.2346], ["N", 1.0, 0.3333, 0.2346], ["H", 0.3333, 1.0, 0.2563], ["H", 0.1667, 0.1667, 0.2563], ["H", 0.3333, 0.5, 0.2563], ["H", 0.5, 0.8333, 0.2563], ["H", 0.6667, 0.6667, 0.2563], ["H", 0.6667, 0.1667, 0.2563], ["H", 0.8333, 0.5, 0.2563], ["H", 0.0, 0.8333, 0.2563], ["H", 1.0, 0.3333, 0.2563], ["Hf", 0.8186, 0.5694, 0.7649], ["O", 0.0304, 0.1934, 0.6794], ["O", 0.3239, 0.3133, 0.7873], ["O", 0.4532, 0.8795, 0.6867], ["O", 0.941, 0.2602, 0.819], ["O", 0.741, 0.1271, 0.6982], ["Hf", 0.1618, 0.1264, 0.6645], ["Hf", 0.4804, 0.839, 0.8786], ["Hf", 0.8429, 0.8499, 0.6616], ["O", 0.1047, 0.4386, 0.7649], ["O", 0.449, 0.3456, 0.8459], ["O", 0.3576, 0.1743, 0.9581], ["O", 0.5264, 0.0384, 0.6373], ["O", 0.3306, 0.1074, 0.7435], ["O", 0.4749, 0.6261, 0.6911], ["O", 0.6098, 0.9748, 0.9104], ["Hf", 0.7447, 0.2953, 0.717], ["O", 0.2969, 0.0702, 0.8383], ["O", 0.4776, 0.5076, 0.6335], ["O", 0.4642, 0.4733, 0.9601], ["O", 0.2033, 0.8405, 0.6353], ["O", 0.6937, 0.4469, 0.7336], ["O", 0.1525, 0.3606, 0.6368], ["O", 0.8535, 0.6759, 0.9627], ["O", 0.015, 0.242, 0.9043], ["O", 0.9635, 0.6259, 0.9047], ["O", 0.5685, 0.8274, 0.7698], ["O", 0.017, 0.6738, 0.675], ["Hf", 0.5312, 0.845, 0.9435], ["O", 0.5542, 0.2011, 0.6966], ["O", 0.5082, 0.0249, 0.8637], ["Hf", 0.0006, 0.7703, 0.7103], ["O", 0.9737, 0.478, 0.9614], ["Nb", 0.9855, 0.3202, 0.935], ["O", 0.7826, 0.6416, 0.8522], ["Hf", 0.3761, 0.4645, 0.8638], ["Hf", 0.3237, 0.9929, 0.9338], ["O", 0.8043, 0.6854, 0.6901], ["Hf", 0.5864, 0.5424, 0.7105], ["O", 0.8157, 0.0183, 0.7537], ["Hf", 0.845, 0.5282, 0.94], ["O", 0.6756, 0.3076, 0.8619], ["O", 0.1342, 0.7916, 0.8612], ["Hf", 0.3851, 0.0185, 0.7121], ["O", 0.0035, 0.9979, 0.6363], ["Hf", 0.633, 0.0334, 0.7725], ["O", 0.9615, 0.3195, 0.7164], ["O", 0.4717, 0.6954, 0.9127], ["O", 0.684, 0.8551, 0.9639], ["Hf", 0.228, 0.7434, 0.6661], ["O", 0.7992, 0.8686, 0.8094], ["O", 0.2087, 0.83, 0.7075], ["Hf", 0.5127, 0.1825, 0.8341], ["Hf", 0.5064, 0.4475, 0.8072], ["Hf", 0.9116, 0.1083, 0.7151], ["O", 0.8446, 0.4, 0.6828], ["Hf", 0.1154, 0.5231, 0.7276], ["O", 0.5005, 0.1739, 0.9143], ["Hf", 0.501, 0.7859, 0.7227], ["O", 0.8307, 0.3346, 0.9153], ["O", 0.598, 0.3344, 0.8042], ["O", 0.178, 0.8755, 0.9607], ["O", 0.7647, 0.9287, 0.6903], ["O", 0.5158, 0.9852, 0.7382], ["Hf", 0.7468, 0.8159, 0.7682], ["Hf", 0.5049, 0.3424, 0.9323], ["Hf", 0.479, 0.2639, 0.6612], ["O", 0.9062, 0.5159, 0.7944], ["O", 0.3642, 0.673, 0.9633], ["Hf", 0.9883, 0.2969, 0.8604], ["O", 0.8238, 0.6914, 0.6338], ["O", 0.8032, 0.1436, 0.8695], ["O", 0.4948, 0.5875, 0.832], ["O", 0.5549, 0.0702, 0.8053], ["O", 0.3162, 0.6521, 0.8664], ["Hf", 0.8159, 0.5324, 0.6577], ["O", 0.1579, 0.5119, 0.9165], ["O", 0.687, 0.4773, 0.9089], ["O", 0.1621, 0.365, 0.9596], ["O", 0.3916, 0.4123, 0.9062], ["O", 0.1051, 0.1771, 0.7368], ["O", 0.305, 0.0798, 0.6805], ["O", 0.8732, 0.1794, 0.9609], ["O", 0.1856, 0.3425, 0.8546], ["Nb", 0.1583, 0.9659, 0.8642], ["O", 0.02, 0.9483, 0.6907], ["Hf", 0.6671, 0.163, 0.8926], ["O", 0.7671, 0.2434, 0.7596], ["Hf", 0.3321, 0.5173, 0.9352], ["O", 0.3151, 0.1807, 0.6324], ["O", 0.3185, 0.8307, 0.9077], ["Hf", 0.9836, 0.3438, 0.6635], ["O", 0.6623, 0.3751, 0.961], ["O", 0.8269, 0.1745, 0.6399], ["O", 0.315, 0.6628, 0.7335], ["O", 0.689, 0.8691, 0.638], ["O", 0.4149, 0.4079, 0.7325], ["Hf", 0.3408, 0.5035, 0.6593], ["Hf", 0.9337, 0.3583, 0.7865], ["O", 0.6424, 0.7188, 0.7319], ["Nb", 0.789, 0.8143, 0.8466], ["O", 0.6554, 0.3539, 0.6344], ["Hf", 0.8131, 0.5046, 0.8746], ["O", 0.9722, 0.9442, 0.8589], ["O", 0.3312, 0.3242, 0.6765], ["O", 0.987, 0.4798, 0.8641], ["O", 0.2113, 0.0191, 0.9009], ["O", 0.4716, 0.9772, 0.9611], ["O", 0.6179, 0.4532, 0.6771], ["O", 0.9619, 0.4818, 0.6352], ["O", 0.9818, 0.5928, 0.7347], ["O", 0.3234, 0.6656, 0.6385], ["Hf", 0.1545, 0.6499, 0.8883], ["O", 0.6533, 0.832, 0.8647], ["Hf", 0.6513, 0.0063, 0.662], ["Nb", 0.2848, 0.2468, 0.7504], ["O", 0.9018, 0.7716, 0.7503], ["O", 0.6751, 0.6068, 0.7832], ["O", 0.1639, 0.5262, 0.6828]]}, "structure_after_r2scan": {"lattice_angstrom": [[9.567, 5.524, 0.0], [-9.567, 5.524, 0.0], [0.0, 0.0, 47.01]], "sites_fractional": [["Ga", 0.9963, 0.4975, 0.5966], ["Ga", 0.1711, 0.8339, 0.5976], ["Ga", 0.0002, 0.9999, 0.5965], ["Ga", 0.1638, 0.3364, 0.5968], ["Ga", 0.3312, 0.6661, 0.5983], ["Ga", 0.3307, 0.1672, 0.5937], ["Ga", 0.4984, 0.5009, 0.595], ["Ga", 0.6663, 0.8349, 0.5977], ["Ga", 0.5, 0.0061, 0.5989], ["Ga", 0.6656, 0.3335, 0.595], ["Ga", 0.8329, 0.6707, 0.5945], ["Ga", 0.8315, 0.1671, 0.5986], ["N", 0.1647, 0.6641, 0.5837], ["N", 0.3347, 0.0006, 0.5828], ["N", 0.1626, 0.1688, 0.583], ["N", 0.33, 0.5013, 0.5827], ["N", 0.4988, 0.8358, 0.5853], ["N", 0.499, 0.3344, 0.5819], ["N", 0.6655, 0.6705, 0.5827], ["N", 0.8333, 0.0012, 0.584], ["N", 0.6677, 0.1671, 0.5832], ["N", 0.8325, 0.5028, 0.5826], ["N", 0.0046, 0.8356, 0.5832], ["N", 0.9957, 0.331, 0.5832], ["Ga", 0.1666, 0.6662, 0.5421], ["Ga", 0.334, 0.9994, 0.5416], ["Ga", 0.1656, 0.1673, 0.5415], ["Ga", 0.3323, 0.5004, 0.5416], ["Ga", 0.4996, 0.8338, 0.5427], ["Ga", 0.5002, 0.3338, 0.5409], ["Ga", 0.6663, 0.6676, 0.5413], ["Ga", 0.8333, 0.0006, 0.5422], ["Ga", 0.6669, 0.166, 0.5419], ["Ga", 0.8336, 0.5003, 0.5413], ["Ga", 0.0016, 0.8341, 0.5417], ["Ga", 0.999, 0.3325, 0.5419], ["N", 0.0, 0.5, 0.528], ["N", 0.1667, 0.8333, 0.528], ["N", 0.0, 0.0, 0.528], ["N", 0.1667, 0.3333, 0.528], ["N", 0.3333, 0.6667, 0.528], ["N", 0.3333, 0.1667, 0.528], ["N", 0.5, 0.5, 0.528], ["N", 0.6667, 0.8333, 0.528], ["N", 0.5, 0.0, 0.528], ["N", 0.6667, 0.3333, 0.528], ["N", 0.8333, 0.6667, 0.528], ["N", 0.8333, 0.1667, 0.528], ["Ga", 0.0, 0.5, 0.4864], ["Ga", 0.1667, 0.8333, 0.4864], ["Ga", 0.0, 0.0, 0.4864], ["Ga", 0.1667, 0.3333, 0.4864], ["Ga", 0.3333, 0.6667, 0.4864], ["Ga", 0.3333, 0.1667, 0.4864], ["Ga", 0.5, 0.5, 0.4864], ["Ga", 0.6667, 0.8333, 0.4864], ["Ga", 0.5, 0.0, 0.4864], ["Ga", 0.6667, 0.3333, 0.4864], ["Ga", 0.8333, 0.6667, 0.4864], ["Ga", 0.8333, 0.1667, 0.4864], ["N", 0.1667, 0.6667, 0.4727], ["N", 0.3333, 1.0, 0.4727], ["N", 0.1667, 0.1667, 0.4727], ["N", 0.3333, 0.5, 0.4727], ["N", 0.5, 0.8333, 0.4727], ["N", 0.5, 0.3333, 0.4727], ["N", 0.6667, 0.6667, 0.4727], ["N", 0.8333, 1.0, 0.4727], ["N", 0.6667, 0.1667, 0.4727], ["N", 0.8333, 0.5, 0.4727], ["N", 0.0, 0.8333, 0.4727], ["N", 1.0, 0.3333, 0.4727], ["Ga", 0.1667, 0.6667, 0.4311], ["Ga", 0.3333, 1.0, 0.4311], ["Ga", 0.1667, 0.1667, 0.4311], ["Ga", 0.3333, 0.5, 0.4311], ["Ga", 0.5, 0.8333, 0.4311], ["Ga", 0.5, 0.3333, 0.4311], ["Ga", 0.6667, 0.6667, 0.4311], ["Ga", 0.8333, 1.0, 0.4311], ["Ga", 0.6667, 0.1667, 0.4311], ["Ga", 0.8333, 0.5, 0.4311], ["Ga", 0.0, 0.8333, 0.4311], ["Ga", 1.0, 0.3333, 0.4311], ["N", 0.0, 0.5, 0.4175], ["N", 0.1667, 0.8333, 0.4175], ["N", 0.0, 0.0, 0.4175], ["N", 0.1667, 0.3333, 0.4175], ["N", 0.3333, 0.6667, 0.4175], ["N", 0.3333, 0.1667, 0.4175], ["N", 0.5, 0.5, 0.4175], ["N", 0.6667, 0.8333, 0.4175], ["N", 0.5, 0.0, 0.4175], ["N", 0.6667, 0.3333, 0.4175], ["N", 0.8333, 0.6667, 0.4175], ["N", 0.8333, 0.1667, 0.4175], ["Ga", 0.0, 0.5, 0.3759], ["Ga", 0.1667, 0.8333, 0.3759], ["Ga", 0.0, 0.0, 0.3759], ["Ga", 0.1667, 0.3333, 0.3759], ["Ga", 0.3333, 0.6667, 0.3759], ["Ga", 0.3333, 0.1667, 0.3759], ["Ga", 0.5, 0.5, 0.3759], ["Ga", 0.6667, 0.8333, 0.3759], ["Ga", 0.5, 0.0, 0.3759], ["Ga", 0.6667, 0.3333, 0.3759], ["Ga", 0.8333, 0.6667, 0.3759], ["Ga", 0.8333, 0.1667, 0.3759], ["N", 0.1667, 0.6667, 0.3622], ["N", 0.3333, 1.0, 0.3622], ["N", 0.1667, 0.1667, 0.3622], ["N", 0.3333, 0.5, 0.3622], ["N", 0.5, 0.8333, 0.3622], ["N", 0.5, 0.3333, 0.3622], ["N", 0.6667, 0.6667, 0.3622], ["N", 0.8333, 1.0, 0.3622], ["N", 0.6667, 0.1667, 0.3622], ["N", 0.8333, 0.5, 0.3622], ["N", 0.0, 0.8333, 0.3622], ["N", 1.0, 0.3333, 0.3622], ["H", 0.3333, 1.0, 0.3405], ["H", 0.1667, 0.1667, 0.3405], ["H", 0.3333, 0.5, 0.3405], ["H", 0.5, 0.8333, 0.3405], ["H", 0.6667, 0.6667, 0.3405], ["H", 0.6667, 0.1667, 0.3405], ["H", 0.8333, 0.5, 0.3405], ["H", 0.0, 0.8333, 0.3405], ["H", 1.0, 0.3333, 0.3405], ["Ga", 1.0, 0.4971, 0.0003], ["Ga", 0.168, 0.8348, 0.9979], ["Ga", 0.0006, 0.9989, 0.0059], ["Ga", 0.1667, 0.3352, 0.9994], ["Ga", 0.3353, 0.665, 0.002], ["Ga", 0.3375, 0.1646, 0.9969], ["Ga", 0.4981, 0.4949, 0.9993], ["Ga", 0.6704, 0.8315, 0.0024], ["Ga", 0.4969, 0.9975, 0.9999], ["Ga", 0.6675, 0.3352, 0.9997], ["Ga", 0.8334, 0.6656, 0.9999], ["Ga", 0.8375, 0.1665, 0.9995], ["N", 0.1669, 0.6672, 0.0127], ["N", 0.3331, 0.0003, 0.0136], ["N", 0.1703, 0.1674, 0.0116], ["N", 0.3336, 0.4967, 0.0143], ["N", 0.5022, 0.8343, 0.0146], ["N", 0.4987, 0.3295, 0.0135], ["N", 0.6651, 0.661, 0.0137], ["N", 0.8363, 0.0016, 0.015], ["N", 0.6682, 0.1658, 0.0119], ["N", 0.8346, 0.499, 0.0142], ["N", 0.0013, 0.8327, 0.0138], ["N", 0.0016, 0.3324, 0.0144], ["Ga", 0.1664, 0.6669, 0.0546], ["Ga", 0.3333, 0.0004, 0.0546], ["Ga", 0.1695, 0.1688, 0.0549], ["Ga", 0.3338, 0.4995, 0.0553], ["Ga", 0.4999, 0.8339, 0.0556], ["Ga", 0.4998, 0.3327, 0.0547], ["Ga", 0.666, 0.6648, 0.0551], ["Ga", 0.8328, 0.0008, 0.0563], ["Ga", 0.6667, 0.1667, 0.0543], ["Ga", 0.8333, 0.4995, 0.0551], ["Ga", 0.0004, 0.8316, 0.0556], ["Ga", 0.0004, 0.3336, 0.0552], ["N", 0.0, 0.5, 0.0689], ["N", 0.1667, 0.8333, 0.0689], ["N", 0.0, 0.0, 0.0689], ["N", 0.1667, 0.3333, 0.0689], ["N", 0.3333, 0.6667, 0.0689], ["N", 0.3333, 0.1667, 0.0689], ["N", 0.5, 0.5, 0.0689], ["N", 0.6667, 0.8333, 0.0689], ["N", 0.5, 0.0, 0.0689], ["N", 0.6667, 0.3333, 0.0689], ["N", 0.8333, 0.6667, 0.0689], ["N", 0.8333, 0.1667, 0.0689], ["Ga", 0.0, 0.5, 0.1105], ["Ga", 0.1667, 0.8333, 0.1105], ["Ga", 0.0, 0.0, 0.1105], ["Ga", 0.1667, 0.3333, 0.1105], ["Ga", 0.3333, 0.6667, 0.1105], ["Ga", 0.3333, 0.1667, 0.1105], ["Ga", 0.5, 0.5, 0.1105], ["Ga", 0.6667, 0.8333, 0.1105], ["Ga", 0.5, 0.0, 0.1105], ["Ga", 0.6667, 0.3333, 0.1105], ["Ga", 0.8333, 0.6667, 0.1105], ["Ga", 0.8333, 0.1667, 0.1105], ["N", 0.1667, 0.6667, 0.1241], ["N", 0.3333, 1.0, 0.1241], ["N", 0.1667, 0.1667, 0.1241], ["N", 0.3333, 0.5, 0.1241], ["N", 0.5, 0.8333, 0.1241], ["N", 0.5, 0.3333, 0.1241], ["N", 0.6667, 0.6667, 0.1241], ["N", 0.8333, 1.0, 0.1241], ["N", 0.6667, 0.1667, 0.1241], ["N", 0.8333, 0.5, 0.1241], ["N", 0.0, 0.8333, 0.1241], ["N", 1.0, 0.3333, 0.1241], ["Ga", 0.1667, 0.6667, 0.1657], ["Ga", 0.3333, 1.0, 0.1657], ["Ga", 0.1667, 0.1667, 0.1657], ["Ga", 0.3333, 0.5, 0.1657], ["Ga", 0.5, 0.8333, 0.1657], ["Ga", 0.5, 0.3333, 0.1657], ["Ga", 0.6667, 0.6667, 0.1657], ["Ga", 0.8333, 1.0, 0.1657], ["Ga", 0.6667, 0.1667, 0.1657], ["Ga", 0.8333, 0.5, 0.1657], ["Ga", 0.0, 0.8333, 0.1657], ["Ga", 1.0, 0.3333, 0.1657], ["N", 0.0, 0.5, 0.1794], ["N", 0.1667, 0.8333, 0.1794], ["N", 0.0, 0.0, 0.1794], ["N", 0.1667, 0.3333, 0.1794], ["N", 0.3333, 0.6667, 0.1794], ["N", 0.3333, 0.1667, 0.1794], ["N", 0.5, 0.5, 0.1794], ["N", 0.6667, 0.8333, 0.1794], ["N", 0.5, 0.0, 0.1794], ["N", 0.6667, 0.3333, 0.1794], ["N", 0.8333, 0.6667, 0.1794], ["N", 0.8333, 0.1667, 0.1794], ["Ga", 0.0, 0.5, 0.221], ["Ga", 0.1667, 0.8333, 0.221], ["Ga", 0.0, 0.0, 0.221], ["Ga", 0.1667, 0.3333, 0.221], ["Ga", 0.3333, 0.6667, 0.221], ["Ga", 0.3333, 0.1667, 0.221], ["Ga", 0.5, 0.5, 0.221], ["Ga", 0.6667, 0.8333, 0.221], ["Ga", 0.5, 0.0, 0.221], ["Ga", 0.6667, 0.3333, 0.221], ["Ga", 0.8333, 0.6667, 0.221], ["Ga", 0.8333, 0.1667, 0.221], ["N", 0.1667, 0.6667, 0.2346], ["N", 0.3333, 1.0, 0.2346], ["N", 0.1667, 0.1667, 0.2346], ["N", 0.3333, 0.5, 0.2346], ["N", 0.5, 0.8333, 0.2346], ["N", 0.5, 0.3333, 0.2346], ["N", 0.6667, 0.6667, 0.2346], ["N", 0.8333, 1.0, 0.2346], ["N", 0.6667, 0.1667, 0.2346], ["N", 0.8333, 0.5, 0.2346], ["N", 0.0, 0.8333, 0.2346], ["N", 1.0, 0.3333, 0.2346], ["H", 0.3333, 1.0, 0.2563], ["H", 0.1667, 0.1667, 0.2563], ["H", 0.3333, 0.5, 0.2563], ["H", 0.5, 0.8333, 0.2563], ["H", 0.6667, 0.6667, 0.2563], ["H", 0.6667, 0.1667, 0.2563], ["H", 0.8333, 0.5, 0.2563], ["H", 0.0, 0.8333, 0.2563], ["H", 1.0, 0.3333, 0.2563], ["Hf", 0.8298, 0.5539, 0.7645], ["O", 0.0339, 0.1769, 0.6787], ["O", 0.3391, 0.3107, 0.7867], ["O", 0.4577, 0.8652, 0.6859], ["O", 0.9524, 0.2429, 0.8189], ["O", 0.7556, 0.1191, 0.6959], ["Hf", 0.1666, 0.1097, 0.6644], ["Hf", 0.4906, 0.8238, 0.8794], ["Hf", 0.8427, 0.8348, 0.6619], ["O", 0.1148, 0.4214, 0.7644], ["O", 0.4494, 0.3304, 0.846], ["O", 0.3587, 0.1623, 0.9576], ["O", 0.5293, 0.0389, 0.638], ["O", 0.3337, 0.0881, 0.7448], ["O", 0.4803, 0.6078, 0.6909], ["O", 0.6132, 0.9623, 0.911], ["Hf", 0.7507, 0.2787, 0.7173], ["O", 0.2939, 0.0455, 0.8379], ["O", 0.4804, 0.503, 0.633], ["O", 0.4692, 0.4618, 0.9604], ["O", 0.2079, 0.8301, 0.6354], ["O", 0.7022, 0.4311, 0.7335], ["O", 0.1525, 0.3495, 0.6365], ["O", 0.8535, 0.6658, 0.9621], ["O", 0.0204, 0.227, 0.9053], ["O", 0.9729, 0.6084, 0.9045], ["O", 0.5722, 0.8084, 0.768], ["O", 0.0211, 0.6604, 0.6746], ["Hf", 0.5341, 0.8349, 0.9443], ["O", 0.5605, 0.1817, 0.6968], ["O", 0.5145, 0.0059, 0.8634], ["Hf", 0.0044, 0.7544, 0.7102], ["O", 0.9785, 0.4703, 0.9614], ["Nb", 0.9914, 0.3095, 0.9352], ["O", 0.7906, 0.6059, 0.8502], ["Hf", 0.3903, 0.4566, 0.8653], ["Hf", 0.3215, 0.9783, 0.9324], ["O", 0.8067, 0.6679, 0.6898], ["Hf", 0.5894, 0.5217, 0.7102], ["O", 0.8212, 0.9981, 0.753], ["Hf", 0.8507, 0.52, 0.9398], ["O", 0.6742, 0.2857, 0.8618], ["O", 0.1428, 0.765, 0.8592], ["Hf", 0.3892, 0.0031, 0.7131], ["O", 0.0035, 0.9841, 0.6363], ["Hf", 0.638, 0.0134, 0.7724], ["O", 0.9683, 0.3042, 0.7162], ["O", 0.4789, 0.683, 0.9142], ["O", 0.6889, 0.8495, 0.9645], ["Hf", 0.2308, 0.73, 0.666], ["O", 0.781, 0.8449, 0.8094], ["O", 0.2121, 0.8173, 0.7076], ["Hf", 0.5099, 0.153, 0.8344], ["Hf", 0.5216, 0.4291, 0.8083], ["Hf", 0.9185, 0.0919, 0.7147], ["O", 0.8486, 0.3882, 0.6834], ["Hf", 0.1238, 0.5083, 0.7276], ["O", 0.5006, 0.1589, 0.9139], ["Hf", 0.5116, 0.7709, 0.7218], ["O", 0.8354, 0.3212, 0.9152], ["O", 0.5991, 0.3085, 0.8045], ["O", 0.1791, 0.8632, 0.96], ["O", 0.7588, 0.9079, 0.6908], ["O", 0.5272, 0.9735, 0.7374], ["Hf", 0.7516, 0.7963, 0.7679], ["Hf", 0.5112, 0.3292, 0.9322], ["Hf", 0.4843, 0.2411, 0.661], ["O", 0.9139, 0.4943, 0.7935], ["O", 0.3677, 0.662, 0.9638], ["Hf", 0.9976, 0.2775, 0.8605], ["O", 0.8261, 0.6788, 0.6339], ["O", 0.8098, 0.1308, 0.8701], ["O", 0.549, 0.5919, 0.8356], ["O", 0.5536, 0.0456, 0.8049], ["O", 0.3306, 0.6338, 0.8667], ["Hf", 0.8181, 0.5174, 0.6577], ["O", 0.164, 0.4965, 0.917], ["O", 0.6927, 0.4618, 0.9086], ["O", 0.1668, 0.3545, 0.9602], ["O", 0.3975, 0.4005, 0.9066], ["O", 0.1097, 0.1595, 0.7369], ["O", 0.3095, 0.0653, 0.6814], ["O", 0.8779, 0.1717, 0.9615], ["O", 0.2004, 0.3361, 0.8559], ["Nb", 0.1482, 0.9313, 0.8622], ["O", 0.0189, 0.9322, 0.6907], ["Hf", 0.6731, 0.1489, 0.8928], ["O", 0.7762, 0.2236, 0.7595], ["Hf", 0.3382, 0.5059, 0.936], ["O", 0.3184, 0.1608, 0.6323], ["O", 0.3227, 0.8136, 0.9078], ["Hf", 0.9834, 0.3266, 0.6639], ["O", 0.6677, 0.3637, 0.9608], ["O", 0.8288, 0.163, 0.639], ["O", 0.3236, 0.6513, 0.7322], ["O", 0.6909, 0.8593, 0.6377], ["O", 0.416, 0.3785, 0.7301], ["Hf", 0.3421, 0.4885, 0.6594], ["Hf", 0.9438, 0.3387, 0.7862], ["O", 0.6448, 0.6943, 0.7324], ["Nb", 0.7596, 0.762, 0.8446], ["O", 0.6592, 0.3422, 0.6337], ["Hf", 0.8203, 0.4804, 0.8746], ["O", 0.9591, 0.8889, 0.8549], ["O", 0.3329, 0.3076, 0.6745], ["O", 0.9963, 0.4583, 0.8642], ["O", 0.2016, 0.9872, 0.8991], ["O", 0.4722, 0.9669, 0.9609], ["O", 0.6187, 0.4318, 0.6768], ["O", 0.9628, 0.4685, 0.6352], ["O", 0.9902, 0.5778, 0.7342], ["O", 0.3236, 0.6526, 0.6382], ["Hf", 0.1623, 0.6322, 0.888], ["O", 0.6652, 0.8173, 0.868], ["Hf", 0.6523, 0.9948, 0.6618], ["Nb", 0.2891, 0.229, 0.751], ["O", 0.909, 0.7563, 0.7501], ["O", 0.6852, 0.5878, 0.7832], ["O", 0.1672, 0.5107, 0.6826]]}, "definitions": "The barrier for holes is the channel's valence edge less the insulator's, and that for electrons is the insulator's conduction edge less the channel's. By our own rule, the glass's valence edge passes over one filled level for every 20 anions, which in oxides usually puts it 0.2 to 0.7 eV under the highest, and with nitrogen can put it further. Its conduction edge passes over up to as many empty levels that are spread over fewer than ten atoms.", "run_times": ["r²SCAN and HSE06 on the channel's crystal (4 atoms): 11 s on 16 vCPUs (Intel Xeon).", "melt, quench and vibrations of the glass with PET-MAD, 6 runs (110 atoms): 1,547 to 1,748 s each on 4 vCPUs (AMD EPYC).", "r²SCAN relaxation of the glass in the DFT code, 6 runs (110 atoms): 543 to 1,457 s each on 16 vCPUs (Intel Xeon).", "levels of the glass in the DFT code, once with HSE06 and twice with dielectric-dependent PBE0, 6 runs (110 atoms): 823 to 1,585 s each on 16 vCPUs (Intel Xeon).", "melt and quench of the insulator on the channel with PET-MAD, 10 runs (287 atoms): 1,143 to 1,571 s each on 16 vCPUs (AMD EPYC).", "r²SCAN relaxation of the stack in the DFT code, 10 runs (377 atoms): 505 to 2,061 s each on 16 vCPUs (Intel Xeon)."]}